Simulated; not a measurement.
{"property": "core-level binding energies and their shifts (XPS)", "surface": "α-cristobalite SiO₂(101) with 4.9 single silanols per nm²", "species": "What this step leaves on the surface.", "step": "Next cycle's ligand exchange, on α-cristobalite SiO₂(101) with 4.9 single silanols per nm²: first MgCp₂ binds at O–H and loses Cp as CpH; then H₂O replaces the grafted group's Cp with OH, releasing CpH; and in this step HfCl₄ binds at the grafted group's O–H and loses Cl as HCl", "equation": "Mg–O–H* + HfCl₄ → Mg–O–HfCl₃* + HCl", "notation": "A star marks what is bound to the surface. The atoms before a grafted atom count the surface's hydrogens that its ligands have taken, and it may be bonded to more. Cp is cyclopentadienyl.", "molecules": ["MgCp₂, bis(cyclopentadienyl)magnesium", "H₂O, water", "HfCl₄, hafnium tetrachloride", "HCl, hydrogen chloride"], "structure_from": "r²SCAN+rVV10 in our DFT code relaxed it, after a search with a learned potential. Nothing here shows that the step occurs, and the product may have lower forms.", "series": ["Core levels after a step on α-cristobalite SiO₂(101) with 4.9 single silanols per nm²: first MgCp₂ binds at O–H and loses Cp as CpH; then H₂O replaces the grafted group's Cp with OH, releasing CpH; and in this step MCl₄ binds at the grafted group's O–H and loses Cl as HCl, changing the central atom M", "Core levels after a step on α-cristobalite SiO₂(101) with 4.9 single silanols per nm²: first MgCp₂ binds at O–H and loses Cp as CpH; then H₂O replaces the grafted group's Cp with OH, releasing CpH; and in this step HfL₄ binds at the grafted group's O–H and loses L as HL, changing the ligand L", "Core levels after a step on α-cristobalite SiO₂(101) with 4.9 single silanols per nm², at a grafted M–OH: HfCl₄ binds at O–H and loses Cl as HCl, changing the hydroxide or amide that is grafted beneath"], "slab": "The slab was cut from the bulk crystal, with two sheets of tetrahedra. Its lowest layers are held at the bulk's places, and their cut bonds are capped with H. Its top was annealed with the learned potential PET-MAD-S 1.6, and r²SCAN+rVV10 then chose among several forms. Here its cell has 65 O, 32 Si, 15 H, Mg, Hf and 3 Cl in all, on 1.63 nm², which makes 0.61 of the added species per nm².", "definition": "A binding energy is the energy that takes one electron out of that atom's core shell, with the other electrons relaxed and the nuclei held, as in the main line of an X-ray photoelectron spectrum (XPS). It counts from the clean face's vacuum level, with the substrate's own lines held where they are on the clean face, as spectra are aligned in practice. A measured spectrum counts from the sample's Fermi level, and so lies several eV lower, so it's the distances between the lines here, the substrate's included, that compare with one. A shift is this line less the other, so that a positive one is a higher binding energy. Its initial-state part is the change in the depth of the shell's Kohn–Sham level without a hole, and its final-state part is the rest, which is negative where the hole is better screened. Satellites, multiplets and vibrations are left out.", "method": "Plane-wave PAW DFT in VASP 6.6.1, in r²SCAN, HSE06 and PBEsol, all on that one structure, with a cutoff of 450 eV, real-space projectors, Gaussian smearing of 0.05 eV, the Γ point, and the Coulomb kernel cut off across the vacuum. The PAW files are O, Si_GW, H, Mg_GW, Hf_sv_GW and Cl_GW. Each energy is the difference of two self-consistent total energies, with and without the hole (ΔSCF). The hole is spherical and has no spin, and the rest of the core is frozen. The runs have no spin. The electron leaves the slab. Our own classical correction turns the thin slab, with a hole in every cell, into a thick solid with one hole. It treats the hole as a charge in a layered dielectric (after Komsa and Pasquarello, Phys. Rev. Lett. 110, 095505, 2013), whose permittivity is the slab's own answer to a field in r²SCAN. With a hole the bands' fillings are held, with few or no empty bands, so VASP's warnings of too few bands and of their order are expected. The energy is minimised until a step gains under 3 meV, or for at most 16 steps (twice, if those still gain over 30), in PBEsol from the ground state's orbitals, and then in each other functional from the last one's. That aims at the state which grows out of the ground state, though where the hole pulls an empty level down, electrons can drift into it. Charges are Bader's, from critic2, and count the hole's own. They're only a rough guide to a shift, since a hole makes its atom's basin swell, and the border between two atoms of one element moves easily. So a species' gain of Bader electrons overstates what the hole draws from the slab, most of all where its atom is bonded to the surface. A bond here is a distance within about 0.4 Å of the sum of two covalent radii.", "scale": "The calculation gives only differences, so each functional is made to match one measured line of each element, which no shift depends on: Hf 4f7/2 at 14.2 eV from the Fermi level in hafnium (as given by the X-Ray Data Booklet), with HSE06 made to match r²SCAN on HfCl4 gas instead; Mg 2p3/2 at 49.5 eV from the Fermi level in magnesium (as given by the X-Ray Data Booklet), with HSE06 made to match r²SCAN on MgCp2 gas instead; Cl 2p3/2 at 207.39 eV in HCl gas (as given by Beach, 1985); O 1s at 539.9 eV in H2O gas (as given by Ozaki et al., 2016); Si 2p3/2 at 107.1 eV in SiH4 gas (our estimate from the 107.3 eV that Ozaki et al., 2016 give for Si 2p, which we take for the doublet's centre). ", "known_errors": "Our lab check was on OH, water and small molecules on oxides, half of them on TiO₂. r²SCAN missed 14 measured shifts between two lines of one element in one sample by 0.30 eV on average, or 11% of their mean size (HSE06 by 0.31 eV and PBEsol by 0.29 eV), and by 1.1 at most, and had the right sign in 14 of the 14 of 0.2 eV or more. It missed 4 distances between lines of unlike elements by 0.34 eV on average, or 0.16% (HSE06 by 0.26 eV and PBEsol by 0.53 eV), and by 0.5 at most. That met our own marks. It had no case like this one, with such a species on this sort of substrate, so these values' errors may be larger. A transition metal's own line in a compound is less sure: r²SCAN missed 6 measured shifts of Ti, Cr, Fe and Co between gases by 0.45 eV on average, or 18% (HSE06 by 0.30 eV). The scale of Hf and Mg is set in a metallic crystal, and carries over to other materials less well. On such scales r²SCAN's binding energies of gases were off from measurements by -0.1 to +0.1 eV for Sn, -1.2 to -0.3 eV for Ti, -1.1 to -0.3 eV for Cr, +0.3 to +0.4 eV for Fe and +0.2 to +0.9 eV for Co (at most 0.3%), and no other element was tested. A distance between such a line and another element's has that error too, and shifts between like compounds should be surer. On the molecules by which we chose the PAW files, r²SCAN's shifts differed on average from those of all-electron PySCF, whose whole core relaxes, by 0.04 eV for Hf (2%; 3 molecules; 0.25 eV in the final-state part alone), 0.29 eV for Mg (12%; 4 molecules; 0.07 eV in the final-state part alone), 0.09 eV for Cl (3%; 7 molecules; 0.03 eV in the final-state part alone), 0.03 eV for O (2%; 8 molecules; 0.05 eV in the final-state part alone) and 0.18 eV for Si (7%; 6 molecules; 0.11 eV in the final-state part alone). In tests on a few insulators and semiconductors, a line moved by 0.03 eV on average and 0.16 at most with the holes twice as far apart, at the same coverage (21 holes, in PBEsol); by 0.03 eV on average and 0.10 at most with a thicker slab (9 holes, in PBEsol); by 0.01 eV on average and 0.08 at most with a finer k-mesh (15 holes, in PBEsol); by 0.03 eV on average and 0.13 at most with a cutoff of 600 eV and exact projectors (9 holes, in r²SCAN). Between our thin slabs of one compound, the distance of the substrate's own lines from each other varies by up to about 0.4 eV (0.7 in SrTiO₃). No shift of a surface species from a free molecule was checked against measurements, and such a one also has the error of the face's vacuum level. The lines are for this coverage, and include the field of the species in the other cells. In three PBEsol tests outside metals, a quarter of the coverage moved a line by 0.14 to 0.37 eV, or 14 to 27% of the species' change to the vacuum level. A line also depends on its structure: bonds 0.02 Å shorter moved one molecule's Hf 4f by 0.22 eV.", "doubts_on_the_structure": ["Each line's atom is described by its bonds in the structure that was used."], "substrate": {"about": "Its own lines are of a hole on one atom near the clean slab's middle, which is only 4 Å under its outermost atoms, moved by their initial-state shifts to the mean of that element's atoms there.", "binding_energy_eV": {"Si 2p3/2": {"r²SCAN": 108.64, "HSE06": 108.69, "PBEsol": 108.4}, "O 1s": {"r²SCAN": 537.97, "HSE06": 537.95, "PBEsol": 537.94}}, "electronic_permittivity_in_the_slab's_middle_in_r²SCAN": 2.2, "change_of_the_vacuum_level_from_the_clean_face's_in_r²SCAN_eV": 0.18}, "lines": [{"line": "Hf 4f7/2", "atom": "Hf1", "which_is": "Hf in Cl3HHfMgO, bonded to O and 3 Cl, and to O of the surface", "atoms_like_it_with_itself": 1, "bond_lengths_ang": {"O": [2.06], "Cl": [2.31, 2.36, 2.4], "surface O": [2.08]}, "height_over_the_clean_face's_outermost_heavy_atom_ang": 2.0, "binding_energy_eV": {"r²SCAN": 23.36, "HSE06": 23.37, "PBEsol": 22.94}, "shifts": [{"from": "free HfCl4's Hf bonded to 4 Cl", "eV": {"r²SCAN": -0.91, "HSE06": -0.9, "PBEsol": -0.95}, "initial-state_part_in_r²SCAN_eV": -0.35, "final-state_part_in_r²SCAN_eV": -0.56}], "in_r²SCAN": {"bader_charge_without_and_with_the_hole_e": [2.48, 2.52], "species'_gain_of_bader_electrons_with_the_hole": 0.19, "correction_for_the_hole's_images_already_included_eV": 2.29}}, {"line": "Mg 2p3/2", "atom": "Mg2", "which_is": "Mg in Cl3HHfMgO, bonded to O, and to 4 O of the surface", "atoms_like_it_with_itself": 1, "bond_lengths_ang": {"O": [1.95], "surface O": [1.86, 2.13, 2.21, 2.24]}, "height_over_the_clean_face's_outermost_heavy_atom_ang": 0.2, "binding_energy_eV": {"r²SCAN": 56.81, "HSE06": 56.98, "PBEsol": 56.6}, "shifts": [{"from": "free MgCp2's Mg bonded to 10 C", "eV": {"r²SCAN": 0.15, "HSE06": 0.32, "PBEsol": 0.1}, "initial-state_part_in_r²SCAN_eV": 0.27, "final-state_part_in_r²SCAN_eV": -0.12}], "in_r²SCAN": {"bader_charge_without_and_with_the_hole_e": [1.7, 2.35], "species'_gain_of_bader_electrons_with_the_hole": 0.22, "correction_for_the_hole's_images_already_included_eV": 2.12}}, {"line": "Cl 2p3/2", "atom": "Cl3", "which_is": "Cl in Cl3HHfMgO, bonded to Hf", "atoms_like_it_with_itself": 1, "bond_lengths_ang": {"Hf": [2.36]}, "height_over_the_clean_face's_outermost_heavy_atom_ang": 4.3, "binding_energy_eV": {"r²SCAN": 204.65, "HSE06": 204.68, "PBEsol": 204.69}, "shifts": [{"from": "free HfCl4's Cl bonded to Hf", "eV": {"r²SCAN": -1.47, "HSE06": -1.47, "PBEsol": -1.45}, "initial-state_part_in_r²SCAN_eV": -0.93, "final-state_part_in_r²SCAN_eV": -0.54}], "in_r²SCAN": {"bader_charge_without_and_with_the_hole_e": [-0.64, 0.1], "species'_gain_of_bader_electrons_with_the_hole": 0.12, "correction_for_the_hole's_images_already_included_eV": 2.41}}, {"line": "Cl 2p3/2", "atom": "Cl4", "which_is": "Cl in Cl3HHfMgO, bonded to Hf", "atoms_like_it_with_itself": 2, "bond_lengths_ang": {"Hf": [2.4]}, "hydrogen_bonds": ["accepted from O, 2.33 Å from the H", "accepted from O, 2.38 Å from the H"], "height_over_the_clean_face's_outermost_heavy_atom_ang": 1.8, "binding_energy_eV": {"r²SCAN": 205.05, "HSE06": 205.06, "PBEsol": 205.05}, "shifts": [{"from": "free HfCl4's Cl bonded to Hf", "eV": {"r²SCAN": -1.08, "HSE06": -1.09, "PBEsol": -1.08}, "initial-state_part_in_r²SCAN_eV": -0.41, "final-state_part_in_r²SCAN_eV": -0.67}], "in_r²SCAN": {"bader_charge_without_and_with_the_hole_e": [-0.66, 0.07], "species'_gain_of_bader_electrons_with_the_hole": 0.11, "correction_for_the_hole's_images_already_included_eV": 2.25}}, {"line": "O 1s", "atom": "O5", "which_is": "O in Cl3HHfMgO, bonded to H, Mg and Hf", "atoms_like_it_with_itself": 1, "bond_lengths_ang": {"H": [0.96], "Mg": [1.95], "Hf": [2.06]}, "height_over_the_clean_face's_outermost_heavy_atom_ang": 2.0, "binding_energy_eV": {"r²SCAN": 538.53, "HSE06": 538.52, "PBEsol": 538.5}, "shifts": [{"from": "the substrate's own line", "eV": {"r²SCAN": 0.56, "HSE06": 0.57, "PBEsol": 0.56}, "initial-state_part_in_r²SCAN_eV": 0.43, "final-state_part_in_r²SCAN_eV": 0.13}, {"from": "free H2O's O bonded to 2 H", "eV": {"r²SCAN": -1.37, "HSE06": -1.38, "PBEsol": -1.4}, "initial-state_part_in_r²SCAN_eV": 1.02, "final-state_part_in_r²SCAN_eV": -2.39}], "in_r²SCAN": {"bader_charge_without_and_with_the_hole_e": [-1.34, -0.81], "species'_gain_of_bader_electrons_with_the_hole": 0.1, "correction_for_the_hole's_images_already_included_eV": 2.28}}, {"line": "O 1s", "atom": "O6", "which_is": "surface O bonded to H and Si, and to Mg of the species", "atoms_like_it_with_itself": 1, "bond_lengths_ang": {"H": [0.96], "Si": [1.65], "species Mg": [2.24]}, "height_over_the_clean_face's_outermost_heavy_atom_ang": 0.1, "binding_energy_eV": {"r²SCAN": 539.8, "HSE06": 539.79, "PBEsol": 539.71}, "shifts": [{"from": "the substrate's own line", "eV": {"r²SCAN": 1.83, "HSE06": 1.84, "PBEsol": 1.77}, "initial-state_part_in_r²SCAN_eV": 1.27, "final-state_part_in_r²SCAN_eV": 0.56}], "in_r²SCAN": {"bader_charge_without_and_with_the_hole_e": [-1.49, -0.91], "correction_for_the_hole's_images_already_included_eV": 2.07}}, {"line": "O 1s", "atom": "O7", "which_is": "surface O bonded to Si, and to Hf and Mg of the species", "atoms_like_it_with_itself": 1, "bond_lengths_ang": {"Si": [1.63], "species Hf": [2.08], "species Mg": [2.13]}, "height_over_the_clean_face's_outermost_heavy_atom_ang": 0.0, "binding_energy_eV": {"r²SCAN": 537.49, "HSE06": 537.48, "PBEsol": 537.51}, "shifts": [{"from": "the substrate's own line", "eV": {"r²SCAN": -0.48, "HSE06": -0.47, "PBEsol": -0.43}, "initial-state_part_in_r²SCAN_eV": 0.07, "final-state_part_in_r²SCAN_eV": -0.55}], "in_r²SCAN": {"bader_charge_without_and_with_the_hole_e": [-1.52, -0.87], "correction_for_the_hole's_images_already_included_eV": 2.14}}, {"line": "O 1s", "atom": "O8", "which_is": "surface O bonded to 2 Si, and to Mg of the species", "atoms_like_it_with_itself": 1, "bond_lengths_ang": {"Si": [1.64, 1.66], "species Mg": [2.21]}, "height_over_the_clean_face's_outermost_heavy_atom_ang": -1.7, "binding_energy_eV": {"r²SCAN": 538.9, "HSE06": 538.89, "PBEsol": 538.84}, "shifts": [{"from": "the substrate's own line", "eV": {"r²SCAN": 0.93, "HSE06": 0.94, "PBEsol": 0.9}, "initial-state_part_in_r²SCAN_eV": 1.0, "final-state_part_in_r²SCAN_eV": -0.07}], "in_r²SCAN": {"bader_charge_without_and_with_the_hole_e": [-1.64, -0.93], "correction_for_the_hole's_images_already_included_eV": 1.99}}, {"line": "O 1s", "atom": "O9", "which_is": "surface O bonded to Si, and to Mg of the species", "atoms_like_it_with_itself": 1, "bond_lengths_ang": {"Si": [1.57], "species Mg": [1.86]}, "height_over_the_clean_face's_outermost_heavy_atom_ang": -0.4, "binding_energy_eV": {"r²SCAN": 535.86, "HSE06": 535.83, "PBEsol": 535.92}, "shifts": [{"from": "the substrate's own line", "eV": {"r²SCAN": -2.11, "HSE06": -2.13, "PBEsol": -2.03}, "initial-state_part_in_r²SCAN_eV": -1.94, "final-state_part_in_r²SCAN_eV": -0.17}], "in_r²SCAN": {"bader_charge_without_and_with_the_hole_e": [-1.6, -0.86], "correction_for_the_hole's_images_already_included_eV": 2.04}}], "agreement_of_the_functionals": {"shifts_whose_sign_they_agree_on": 9, "shifts_whose_sign_they_disagree_on": 0, "other_shifts_within_0.1_eV_of_zero_in_one_or_more": 1, "their_mean_span": "0.06 eV, or 5% of the shifts' mean size"}, "clean_face's_top_atoms'_binding_energies_in_r²SCAN_eV": ["O bonded to H and Si, 0.3 Å deep: 538.52", "O bonded to 2 Si, 1.3 Å deep: 538.13", "O bonded to 2 Si, 1.9 Å deep: 538.04", "O bonded to 2 Si, 2.9 Å deep: 537.98"], "structure": {"about": "In Å, with z along the outward normal. The atoms with lines are numbered, and the rest of the species and the slab's nearest atoms follow.", "cell_ang": [[12.857, 0.0, 0.0], [-2.052, 12.692, 0.0], [0.0, 0.0, 23.0]], "atoms": ["Hf1 0.00 0.00 0.00", "Mg2 1.02 -2.49 -1.82", "Cl3 -0.21 -0.38 2.32", "Cl4 -2.27 0.72 -0.25", "O5 1.07 -1.76 -0.02", "O6 3.04 -3.46 -1.92", "O7 -0.02 -0.64 -1.98", "O8 2.07 -2.15 -3.74", "O9 -0.10 -3.85 -2.43", "H 1.32 -2.13 0.83", "Cl 1.42 1.82 -0.14", "H 3.23 -4.37 -1.66", "Si -0.32 -4.59 -3.80", "Si -0.15 0.14 -3.41", "Si 3.47 -2.96 -3.43", "Si 0.94 -2.18 -4.96", "H -3.40 -0.59 -1.81", "H -3.65 2.26 -1.44", "O -0.03 -0.96 -4.59", "O 1.04 1.22 -3.42", "O 0.21 -3.60 -5.03", "O 1.71 -1.89 -6.34", "O 0.54 -5.96 -3.92", "O 4.71 -1.94 -3.37", "O 3.69 -4.15 -4.47", "O -1.85 -5.04 -4.14", "O -1.57 0.89 -3.66", "O -4.18 -0.91 -2.28", "O -4.31 2.77 -1.92", "O -3.23 -2.85 -3.88"]}, "run_times": ["the ground state of a slab in VASP, in PBEsol and then r²SCAN and then HSE06, with its answer to a field (117 atoms): 3,364 s on 16 vCPUs (AMD EPYC).", "a core hole of a slab in VASP, in PBEsol and then r²SCAN and then HSE06, 9 runs (117 atoms): 475 to 1,123 s each on 16 vCPUs (AMD EPYC)."]}